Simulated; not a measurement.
{"fragment": "SiH3", "formula": "SiH3", "covered_by": "Si*, 12 in the cell, or 7.6 a nm²", "face": "IrSi(011)", "about": "Part of a network of reactions for the thermal atomic layer deposition of IrSi on itself. The slab was cut from the crystal at rev-vdW-DF2's lattice (a = 5.556, b = 3.295, c = 6.265 Å), and is 7.4 Å thick, with its lowest 50% of atoms held and Si outermost. In rev-vdW-DF2 it had the lowest surface energy, by only 1 to 3%, of 38 endings of 9 low-index faces that aren't polar, each in its smallest cell, at chemical potentials midway between those of the film's equilibria with its two neighbouring solids. In rev-vdW-DF2's tests of this slab with Cl, CO and an adatom, a finer k-mesh than the energies' moved an energy of adsorption by up to 0.03 eV (1.6%), and more held layers by 0.07 eV (4.1%), where the percentages are of those energies' mean size.", "method": "Plane-wave PAW DFT in our DFT code. rev-vdW-DF2 made the structures and vibrations, from starts that learned potentials proposed, and r²SCAN+rVV10, optB88-vdW and RPBE are single points on those structures. optB88-vdW is close kin to rev-vdW-DF2, so their agreement shows little. RPBE has no dispersion, so it binds large fragments too weakly, to the slab and to each other. A star marks what is adsorbed. Energies are electronic, with no zero-point energy unless they say so. PET-MAD ran with D3 dispersion. The slab is Ir48Si48, with its lowest 48 atoms held, in a cell of 1.57 nm² by 25 Å, with a dipole correction. Its k-mesh is 2×2 shifted for structures and 2×2 shifted for energies, which are extrapolated from a Gaussian smearing of 0.2 eV. Each energy had a search for lower electronic states. rev-vdW-DF2's also tested for a magnet, and the other methods have spin only where it found one. In a bond or a structure the slab's atoms are marked (s) and the layer's (l), and z is from the slab's highest atom under the layer alone. Atoms count as bonded within 1.22 times the sum of their covalent radii plus 0.1 Å, and hollows of different stacking aren't told apart. Wavenumbers are with the slab held still, so by the reduced mass the stretch of a bond to one of its atoms is too low, by up to about half where that atom is much the lighter. The layer is held still too, so the stretch of a heavy atom's bond to one of its light atoms can be several times too low. The layer serves as the surface. Its atoms stay near their places in the lowest arrangement found in which all touch the slab, and none of the slab's moves by over about 1.8 Å. Each energy is taken against that layer alone. Whatever the equation names is added to the whole layer. Whether such a layer would form, or last at a process's temperature, isn't tested here.", "the_layer_alone_in_rev-vdW-DF2": {"copies_by_their_bonds": {"Si to 2 Ir and 1 Si": 8, "Si to 2 Ir": 4}, "contacts_of_bonding_length_between_copies": {"Si–Si": 12}}, "known_errors": ["Against 9 binding energies of H, O and small molecules on Ru, Rh and Ir, derived from measurements, the mean absolute error was 0.33 eV (29% of the mean size) in rev-vdW-DF2, 0.49 (43%) in r²SCAN+rVV10, 0.33 (29%) in optB88-vdW and 0.29 (25%) in RPBE. In rev-vdW-DF2, all of them were too strong. RPBE's error is mostly that of NH₃ and two alkanes, which it binds too weakly or not at all. In rev-vdW-DF2, 7 differences between them of over 0.2 eV (0.61 on average) were 25% off, and 100% had the right sign. So rev-vdW-DF2 missed our pass mark (0.2 eV and 25%, with differences under 50% off and 85% right in sign). Trends between faces are barely tested. No measured case had a halogen, a precursor or a large ligand, or was on Mo or a compound.", "That check is of clean faces. Among spectators only two values were checked, water's binding among O on Ru and CO's barrier to burning among O on Rh (with 0.44 of a layer, against the measured 0.5), and the mean absolute error was 0.18 eV (20% of the mean size) in rev-vdW-DF2, 0.33 (37%) in r²SCAN+rVV10, 0.18 (21%) in optB88-vdW and 0.27 (30%) in RPBE. These are too few for a pass.", "A lower arrangement may exist. A fragment that is no step's reactant has seldom had such a start.", "Of 161 random states and tops on covered faces, a search twice as long from another seed found one lower by over 0.1 eV for 29 (18%), by 1.12 eV at most, and only a higher one for 25. It found one for 1 of the 2 that had none.", "In 14 random cases with no spin in the narrower cells, VASP's r²SCAN+rVV10 gave the saddles' heights over their two ends within 0.008 eV of this program's on average (1.0% of their mean size), and 0.04 eV at worst."], "search": "The learned potential PET-MAD relaxed 32 starts, and then 16 changes to the lowest. Another learned potential relaxed the lowest again, with more starts. DFT relaxed 3 of the proposed structures.", "reaction": "SiH4(g) → SiH3* + 0.5 H2(g)", "its_energy_eV": {"covered": {"rev-vdW-DF2": -0.69, "r²SCAN+rVV10": -0.83, "optB88-vdW": -0.72, "RPBE": -0.35, "range": "0.48 eV, 74% of their mean size (0.14 eV without RPBE)", "signs": "agree"}, "clean": {"rev-vdW-DF2": -1.43, "r²SCAN+rVV10": -1.68, "optB88-vdW": -1.28, "RPBE": -0.9}}, "rise_from_the_clean_face_eV": {"rev-vdW-DF2": 0.73, "r²SCAN+rVV10": 0.85, "optB88-vdW": 0.56, "RPBE": 0.56, "range": "0.29 eV, 43% of their mean size (0.29 eV without RPBE)", "signs": "agree"}, "in_rev-vdW-DF2": {"bonded": "Si to 1 Si", "bonded_on_the_clean_face": "Si to 2 Ir; H to 1 Ir", "bonds_to_the_slab_Å": {"Si1–Si(l)": [2.35]}, "own_bonds_Å": {"Si1–H2": 1.49, "Si1–H3": 1.5, "Si1–H4": 1.5}, "bader_charge_e": 0.12, "bader_charges_e": {"Si1": 2.05, "H2": -0.64, "H3": -0.64, "H4": -0.65}, "work_function_eV": {"the_layer_alone": 4.72, "with_it": 4.66}, "wavenumbers_cm-1": "60 92 168 286 471 494 829 886 910 2120 2137 2158", "structure_Å": "Si1 0.00 0.00 3.14; H2 1.31 -0.32 3.79; H3 -1.10 -0.61 3.96; H4 -0.21 1.48 3.07; Si(l) -0.20 -1.02 1.03"}, "doubts": ["Some of these results are doubtful; see the notes after them."], "notes_on_the_results": {"doubts": ["In rev-vdW-DF2 2 of 5 starts of SiH3* on the clean face didn't stay as they were. The lowest of those became SiH2* + H*, 0.30 eV below the given state, which may be short-lived."]}, "run_times": ["a search for a fragment's layers with the learned potential PET-MAD (132 atoms): 5,184 s on 16 vCPUs (AMD EPYC).", "anneals by molecular dynamics, and relaxations with a learned potential, and not DFT (108 atoms): 85 s on one shared H100.", "relaxations with a learned potential, and not DFT, 2 runs (108 to 112 atoms): 2 to 8 s each on one shared H100.", "rev-vdW-DF2 relaxation of a slab in our DFT code, 8 runs (108 to 112 atoms): 117 to 280 s each on 16 vCPUs (AMD EPYC, Intel Xeon).", "rev-vdW-DF2 single point on a slab in our DFT code, with a search for lower electronic states, 4 runs (108 to 112 atoms): 108 to 373 s each on 16 vCPUs (AMD EPYC, Intel Xeon).", "a search for a fragment's poses with the learned potential PET-MAD (112 atoms): 210 s on 16 vCPUs (Intel Xeon).", "r²SCAN+rVV10 single point on a slab in our DFT code, with a search for lower electronic states, 2 runs (108 to 112 atoms): 137 to 160 s each on 16 vCPUs (AMD EPYC).", "optB88-vdW single point on a slab in our DFT code, with a search for lower electronic states, 2 runs (108 to 112 atoms): 40 to 44 s each on 16 vCPUs (AMD EPYC).", "RPBE single point on a slab in our DFT code, with a search for lower electronic states, 2 runs (108 to 112 atoms): 25 to 56 s each on 16 vCPUs (AMD EPYC).", "rev-vdW-DF2 force constants of an adsorbate by finite differences in our DFT code (112 atoms): 446 s on 16 vCPUs (AMD EPYC)."]}